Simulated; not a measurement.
{"formula": "CaCuAl6", "space_group": "P4/mmm", "property": "relaxed structure and formation energy", "method": {"name": "r²SCAN", "program": "dft", "known_error": "On alloys and other crystals with few anions or none in our tests, it missed measured formation enthalpies by 0.05 eV per atom and volumes by 1.5% on average. Its competing phases and elements may have used any of our builds. Put on one zero, their energies agreed within 0.13 meV per atom in nine of ten, but about one magnetic run in fifty ended in another state."}, "notes": ["A learned potential took the relaxation's first steps, and DFT finished it. No distortion of lower symmetry was looked for, except any that an order of spins or orbitals brings, so the crystal may be unstable against one.", "The hull is built from a list of measured and predicted phases of these elements, in the same method. Most of those were relaxed by a learned potential and then loosely by DFT, which in a few left the potential's cell as it was.", "In our tests the cohesive energies of 22 transition metals missed by 0.4 eV per atom on average, and a compound carries its elements' errors in proportion.", "The states at the Fermi level are averaged over about 0.1 eV.", "A label such as Al1 counts that element's sites, in the structure's order.", "The formation energy is relative to fcc Ca, fcc Cu and fcc Al.", "Our list of phases has no other structure of this formula, so none was compared."], "values": {"formation_energy_eV_per_atom": -0.215, "energy_above_hull_meV_per_atom": 14, "cohesive_energy_eV_per_atom": 3.66, "band_gap_eV": 0.0, "states_at_fermi_level_per_eV_per_atom": 0.18, "unenhanced_sommerfeld_coefficient_mJ_per_K2_per_mol_of_atoms": 0.43, "density_g_per_cm3": 2.95, "volume_Å3_per_atom": 18.71, "magnetic_order": "none", "dimensions_of_bonding": 3, "is_polar": false, "nearest_neighbours_Å": {"Cu–Al": 2.52, "Al–Al": 2.56, "Ca–Al": 3.22}, "neighbours": {"Ca": "16 Al (8 at 3.22 and 8 at 3.56 Å)", "Cu": "8 Al at 2.52 Å [cube]", "Al1": "5 Al (1 at 2.56 and 4 at 2.64 Å) and 4 Ca at 3.22 Å", "Al2": "2 Cu at 2.52 Å, 7 Al (2 at 2.64, 1 at 2.81 and 4 at 2.95 Å) and 2 Ca at 3.56 Å"}, "lowest_mixture_of_other_formulas": [{"formula": "CaCu2Al5", "space_group": "Immm", "share_of_atoms": 0.5, "formation_energy_eV_per_atom": -0.323, "structure_is_from": "Alexandria"}, {"formula": "Al", "share_of_atoms": 0.312}, {"formula": "CaAl2", "space_group": "Fd-3m", "share_of_atoms": 0.188, "formation_energy_eV_per_atom": -0.363, "structure_is_from": "the Materials Project"}], "energy_above_that_mixture_meV_per_atom": 14}, "structure": {"cell": {"a": 4.177, "c": 8.58}, "sites": [["Ca", "1a", 0, 0, 0], ["Cu", "1b", 0, 0, 0.5], ["Al", "2h", 0.5, 0.5, 0.1491], ["Al", "4i", 0, 0.5, 0.3365]], "relaxed_in": "r²SCAN", "before_relaxation": {"source": "a calculated one from the Alexandria database", "space_group": "P4/mmm", "cell": {"a": 4.211, "c": 8.591}, "sites": [["Ca", "1a", 0, 0, 0], ["Cu", "1b", 0, 0, 0.5], ["Al", "2h", 0.5, 0.5, 0.1483], ["Al", "4i", 0, 0.5, 0.3363]]}}, "notes_on_the_results": {"notes": ["The relaxed crystal is itself among the listed phases, one from Alexandria.", "No moments survive from a start with parallel spins."]}, "run_times": {"relaxation_and_ground_state": ["The learned potential PET-MAD, first guess at the structure, which DFT may not use (8 atoms): 12 s on 4 vCPUs (AMD EPYC).", "r²SCAN single point, 4 runs (8 atoms): from 6 s (216 k-points, light settings) to 9 s (216 k-points, spin-polarised, light settings) on 4 vCPUs (AMD EPYC), summing to 32 s.", "r²SCAN relaxation (8 atoms, 294 k-points, 6 steps): 18 s on 4 vCPUs (AMD EPYC).", "r²SCAN relaxation (8 atoms, 576 k-points, 5 steps): 8 s on 16 vCPUs (AMD EPYC).", "r²SCAN single point with band energies (8 atoms, 294 k-points, bands at 158 k-points): 9 s on 4 vCPUs (AMD EPYC).", "Together these used 6.9 vCPU-minutes."]}}